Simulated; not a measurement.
{"formula": "C18H20CdN6O8", "space_group": "P-1", "property": "relaxed structure and formation energy", "method": {"name": "r²SCAN+rVV10", "program": "dft", "known_error": "On molecular and organic crystals with hydrogen in our tests, none with a Hubbard U, it put 14 formation energies 0.1 eV per atom below their measured enthalpies, and made volumes 5% too small, on average. Its competing phases and elements may have used any of our builds. Put on one zero, their energies agreed within 0.13 meV per atom in nine of ten, but about one magnetic run in fifty ended in another state."}, "notes": ["DFT took every step of the relaxation. No distortion of lower symmetry was looked for, except any that an order of spins or orbitals brings, so the crystal may be unstable against one.", "The hull is built from a list of measured and predicted phases of these elements, in the same method. Most of those were relaxed by a learned potential and then loosely by DFT, which in a few left the potential's cell as it was.", "The formation energy leaves out zero-point energy, which matters with so much hydrogen.", "The cohesive energy is relative to free atoms, and not to free molecules.", "An organic compound can lie far above the hull and still keep, since its bonds change only over high barriers.", "The groups are judged by their atoms' distances, and leave out bonds to metals.", "A label such as C1 counts that element's sites, in the structure's order.", "The formation energy is relative to hcp Cd, graphite, O₂ molecules, N₂ molecules and H₂ molecules.", "Our list of phases has no other structure of this formula, so none was compared.", "In a crystal of molecules, the gap in r²SCAN+rVV10 was typically 35 to 45% narrower than by G₀W₀ in our tests."], "structure": {"cell": {"a": 5.802, "b": 6.837, "c": 12.226, "alpha": 82.02, "beta": 88.47, "gamma": 77.01}, "sites": [["Cd", "1a", 0, 0, 0], ["C", "2i", 0.0063, 0.2233, 0.5306], ["C", "2i", 0.0338, 0.8525, 0.266], ["C", "2i", 0.0802, 0.3114, 0.3377], ["C", "2i", 0.1646, 0.2302, 0.4435], ["C", "2i", 0.162, 0.6149, 0.6813], ["C", "2i", 0.236, 0.7124, 0.4877], ["C", "2i", 0.2682, 0.5271, 0.793], ["C", "2i", 0.3164, 0.6303, 0.593], ["C", "2i", 0.3295, 0.0262, 0.7698], ["O", "2i", 0.1387, 0.5392, 0.8778], ["O", "2i", 0.2311, 0.1846, 0.0745], ["O", "2i", 0.3386, 0.7313, 0.0143], ["O", "2i", 0.4869, 0.4477, 0.7959], ["N", "2i", 0.0903, 0.1495, 0.6394], ["N", "2i", 0.1128, 0.0694, 0.8179], ["N", "2i", 0.3241, 0.073, 0.6618], ["H", "2i", 0.1138, 0.3035, 0.0947], ["H", "2i", 0.2045, 0.3199, 0.2703], ["H", "2i", 0.2219, 0.7924, 0.2602], ["H", "2i", 0.3562, 0.2342, 0.0319], ["H", "2i", 0.2861, 0.6342, 0.9734], ["H", "2i", 0.3513, 0.1696, 0.4586], ["H", "2i", 0.3613, 0.7296, 0.4218], ["H", "2i", 0.4007, 0.6558, 0.0885], ["H", "2i", 0.4916, 0.9596, 0.8155], ["H", "2i", 0.5034, 0.5788, 0.6094]], "relaxed_in": "r²SCAN+rVV10", "before_relaxation": {"source": "a measured one from the Crystallography Open Database", "space_group": "P-1", "cell": {"a": 6.113, "b": 7.127, "c": 12.311, "alpha": 80.7, "beta": 88.14, "gamma": 73.65}, "sites": [["Cd", "1a", 0, 0, 0], ["C", "2i", 0.0056, 0.2233, 0.5327], ["C", "2i", 0.0263, 0.857, 0.2649], ["C", "2i", 0.0641, 0.3233, 0.3412], ["C", "2i", 0.1526, 0.2403, 0.4463], ["C", "2i", 0.1693, 0.6109, 0.6777], ["C", "2i", 0.2279, 0.7199, 0.486], ["C", "2i", 0.278, 0.5166, 0.7892], ["C", "2i", 0.3116, 0.6359, 0.5899], ["C", "2i", 0.3216, 0.0147, 0.7731], ["O", "2i", 0.1541, 0.527, 0.8729], ["O", "2i", 0.2043, 0.1973, 0.0618], ["O", "2i", 0.3166, 0.7306, 0.0178], ["O", "2i", 0.4877, 0.4335, 0.7912], ["N", "2i", 0.0912, 0.1459, 0.6424], ["N", "2i", 0.1134, 0.0599, 0.82], ["N", "2i", 0.3183, 0.0642, 0.6655], ["H", "2i", 0.103, 0.283, 0.085], ["H", "2i", 0.1628, 0.3348, 0.283], ["H", "2i", 0.1837, 0.8077, 0.2604], ["H", "2i", 0.26, 0.254, 0.013], ["H", "2i", 0.289, 0.64, 0.979], ["H", "2i", 0.3095, 0.1965, 0.4584], ["H", "2i", 0.3265, 0.7386, 0.4288], ["H", "2i", 0.381, 0.676, 0.08], ["H", "2i", 0.4555, 0.9539, 0.8137], ["H", "2i", 0.4686, 0.5945, 0.6018]]}}, "values": {"formation_energy_eV_per_atom": -0.386, "energy_above_hull_meV_per_atom": 181, "cohesive_energy_eV_per_atom": 4.88, "band_gap_eV": 3.28, "gap_is_direct": false, "least_direct_gap_eV": 3.32, "density_g_per_cm3": 1.99, "volume_Å3_per_atom": 8.83, "magnetic_order": "none", "covalent_groups_of_non_metals_per_formula_unit": {"C9H6N3O2": 2, "H2O": 4}, "dimensions_of_bonding": 0, "is_polar": false, "nearest_neighbours_Å": {"O–H": 0.98, "C–H": 1.08, "C–O": 1.26, "C–N": 1.31, "C–C": 1.38, "Cd–O": 2.32}, "neighbours": {"Cd": "4 O (2 at 2.32 and 2 at 2.36 Å) and 2 N at 2.32 Å [CdO₄N₂ octahedron, angles 83 to 97°]", "C1": "2 C at 1.39 Å and 1 N at 1.41 Å", "C2 and C9": "1 H at 1.08 Å and 2 N at 1.31 to 1.36 Å (N–C–N 109 to 114°)", "C3, C4, C6 and C8": "1 H at 1.08 Å and 2 C at 1.38 to 1.40 Å (C–C–C 119 to 122°)", "C5": "3 C (1 at 1.39, 1 at 1.40 and 1 at 1.50 Å)", "C7": "2 O at 1.26 and 1.27 Å (124° apart) and 1 C at 1.50 Å", "O1 and O4": "1 C at 1.26 to 1.27 Å", "O2 and O3": "2 H at 0.98 to 1.01 Å (107 to 108° apart) and 1 Cd at 2.32 to 2.36 Å", "N1": "2 C at 1.35 and 1.41 Å and 1 N at 1.36 Å", "N2": "2 C at 1.32 and 1.36 Å (104° apart) and 1 Cd at 2.32 Å", "N3": "1 C at 1.31 Å and 1 N at 1.36 Å (C–N–N 103°)", "H1, H5 and H8": "1 O at 0.99 to 1.01 Å, facing 1 O at 1.58 to 1.74 Å (O–H···O 161 to 175°)", "H2, H3, H6, H7, H9 and H10": "1 C at 1.08 Å", "H4": "1 O at 0.98 Å, facing 1 O at 1.90 Å (O–H···O 161°)"}, "lowest_mixture_of_other_formulas": [{"formula": "NH4CH2O2N", "space_group": "Ibam", "share_of_atoms": 0.623, "formation_energy_eV_per_atom": -0.731, "structure_is_from": "the Materials Project"}, {"formula": "C", "share_of_atoms": 0.283}, {"formula": "Cd(OH)2", "space_group": "Cm", "share_of_atoms": 0.094, "formation_energy_eV_per_atom": -1.19, "structure_is_from": "the Materials Project"}], "energy_above_that_mixture_meV_per_atom": 181}, "measured": ["Measured at 298 K: a = 6.113 Å, b = 7.127 Å, c = 12.311 Å, α = 80.70°, β = 88.14° and γ = 73.65° (Feng and Xia, Zeitschrift für Kristallographie - New Crystal Structures, 2022; COD 8107237). The relaxed volume is 7.8% smaller. In the measured cell, the relaxed fractional coordinates put every atom but H within 0.22 Å of its measured place, and every H within 0.61 Å. A measured place of H is often rough, above all where it was found with X-rays, which hardly see H and put it too near the atom that it is bonded to."], "notes_on_the_results": {"notes": ["Its volume ends 8% smaller than in the measured structure from which it began. The calculation leaves out thermal and zero-point expansion.", "The strongest bonds, judged by their lengths, form separate CdC₁₈O₈N₆H₂₀ groups, and the shortest contact between those is O–H at 1.58 Å. Between atoms other than H it is O–O at 2.59 Å.", "Started from a learned potential's guess instead, DFT ends with 12 of the 53 atoms over 0.15 Å from the places that are given, by up to 0.71 Å for H, in a cell that is strained by up to 5%. That is 33 meV higher for all 53 atoms together, though on another k-mesh.", "No moments survive from a start with parallel spins.", "The band gap is indirect, from the zone-boundary point k = (0.5, 0, 0) to a point near k = (0.35, 0.24, −0.4). The least direct gap lies at a point near k = (0.39, 0.05, 0.19). Here k is in the reciprocal axes of the conventional cell."]}, "run_times": {"relaxation_and_ground_state": ["The learned potential PET-MAD, first guess at the structure, which DFT may not use (53 atoms): 34 s on 4 vCPUs (AMD EPYC).", "r²SCAN+rVV10 single point, 2 runs (53 atoms, spin-polarised): 10 s (24 k-points) and 13 s (18 k-points) on 16 vCPUs (AMD EPYC).", "r²SCAN+rVV10 relaxation, 6 runs (53 atoms): from 19 s (18 k-points, 15 steps) to 2.4 min (24 k-points, 10 steps) on 16 vCPUs, summing to 4.6 min.", "r²SCAN+rVV10 single point with band energies, 3 runs (53 atoms, 24 k-points): from 7 s (bands at 38 k-points) to 21 s (bands at 114 k-points) on 16 vCPUs (AMD EPYC), summing to 39 s.", "Together these used 93 vCPU-minutes."]}}